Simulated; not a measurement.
{"formula": "Mg2InN", "space_group": "Cmcm", "property": "relaxed structure and formation energy", "method": {"name": "r²SCAN", "program": "dft", "known_error": "On compounds other than oxides and halides in our tests, it missed measured formation enthalpies by 0.06 eV per atom and volumes by 1.6% on average. Its competing phases and elements may have used any of our builds. Put on one zero, their energies agreed within 0.13 meV per atom in nine of ten, but about one magnetic run in fifty ended in another state."}, "notes": ["A learned potential took the relaxation's first steps, and DFT finished it. No distortion of lower symmetry was looked for, except any that an order of spins or orbitals brings, so the crystal may be unstable against one.", "The hull is built from a list of measured and predicted phases of these elements, in the same method. Most of those were relaxed by a learned potential and then loosely by DFT, which in a few left the potential's cell as it was.", "The states at the Fermi level are averaged over about 0.1 eV.", "A label such as Mg1 counts that element's sites, in the structure's order.", "The formation energy is relative to hcp Mg, tetragonal In and N₂ molecules.", "Our list of phases has no other structure of this formula, so none was compared."], "caution": "Some of these results are doubtful; see the notes after them.", "structure": {"cell": {"a": 3.19, "b": 19.64, "c": 4.287}, "sites": [["Mg", "4c", 0, 0.1338, 0.25], ["Mg", "4c", 0, 0.275, 0.25], ["In", "4c", 0, 0.4516, 0.25], ["N", "4c", 0, 0.703, 0.25]], "relaxed_in": "r²SCAN", "before_relaxation": {"source": "a guess, made by putting other elements into another crystal's structure, and relaxing or resizing it with learned potentials", "space_group": "Cmcm", "cell": {"a": 3.193, "b": 19.728, "c": 4.233}, "sites": [["Mg", "4c", 0, 0.1352, 0.25], ["Mg", "4c", 0, 0.2759, 0.25], ["In", "4c", 0, 0.451, 0.25], ["N", "4c", 0, 0.7035, 0.25]]}}, "values": {"formation_energy_eV_per_atom": -0.555, "energy_above_hull_meV_per_atom": 61, "cohesive_energy_eV_per_atom": 3.21, "band_gap_eV": 0.0, "states_at_fermi_level_per_eV_per_atom": 0.11, "unenhanced_sommerfeld_coefficient_mJ_per_K2_per_mol_of_atoms": 0.26, "density_g_per_cm3": 4.39, "volume_Å3_per_atom": 16.79, "magnetic_order": "none", "dimensions_of_bonding": 3, "is_polar": false, "nearest_neighbours_Å": {"Mg–N": 2.09, "In–In": 2.87}, "neighbours": {"Mg1": "2 N at 2.09 Å (99° apart), 1 Mg at 2.77 Å and 4 In at 3.15 Å", "Mg2": "4 N (2 at 2.13 and 2 at 2.19 Å), 11 Mg (5 at 2.77 to 2.85 and 6 at 3.19 to 3.22 Å) and 1 In at 3.47 Å", "In": "4 In (2 at 2.87 and 2 at 3.19 Å) and 5 Mg (4 at 3.15 and 1 at 3.47 Å)", "N": "6 Mg (2 at 2.09, 2 at 2.13 and 2 at 2.19 Å) [NMg₆ octahedron, angles 82 to 99°]"}, "lowest_mixture_of_other_formulas": [{"formula": "Mg3N2", "space_group": "Ia-3", "share_of_atoms": 0.625, "formation_energy_eV_per_atom": -0.922, "structure_is_from": "the Materials Project"}, {"formula": "Mg2In5", "space_group": "P4/mbm", "share_of_atoms": 0.25, "formation_energy_eV_per_atom": -0.096, "structure_is_by_analogy": true}, {"formula": "Mg3In4", "space_group": "Cmmm", "share_of_atoms": 0.125, "formation_energy_eV_per_atom": -0.123, "structure_is_by_analogy": true}], "energy_above_that_mixture_meV_per_atom": 61}, "notes_on_the_results": {"notes": ["In a separate calculation of its elastic constants at 0 K, a strain lowered the structure's energy, so it came out mechanically unstable. These values are for it undistorted.", "Through its 2 N, Mg1 shares an edge with 1 Mg, and corners with 8 Mg (Mg–N–Mg 97 to 179°). Through its 4 N, Mg2 shares edges with 5 Mg, and corners with 10 Mg (Mg–N–Mg 97 to 179°). That count leaves out In.", "The relaxed crystal is itself among the listed phases, one built by analogy with a form of Ca₂InN.", "No moments survive from a start with parallel spins.", "Its electrons could fill whole bands, but these overlap the next by at least 1.25 eV."]}, "run_times": {"relaxation_and_ground_state": ["The learned potential PET-MAD, first guess at the structure, which DFT may not use (8 atoms): 14 s on 4 vCPUs (AMD EPYC).", "r²SCAN single point, 4 runs (8 atoms): from 10 s (336 k-points, light settings) to 17 s (336 k-points, spin-polarised, light settings) on 4 vCPUs (AMD EPYC), summing to 50 s.", "r²SCAN relaxation, 2 runs (8 atoms): 9 s (384 k-points, 7 steps) and 22 s (630 k-points, 15 steps) on 16 vCPUs (AMD EPYC).", "r²SCAN single point with band energies (8 atoms, 384 k-points, bands at 319 k-points): 8 s on 16 vCPUs (AMD EPYC).", "Together these used 15 vCPU-minutes."]}}